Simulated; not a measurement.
{"property": "adsorption energy", "adsorbate": "MoO2Cl2", "adsorbate_name": "dichlorodioxomolybdenum", "adsorbate_formula": "Cl2MoO2", "surface": "TiN(111), with a full layer of O in the places of the next N", "series": ["Adsorption of compounds of Mo on TiN(111), with a full layer of O in the places of the next N, changing the ligands", "Adsorption of MoO2Cl2 on TiN(111), changing how the surface is ended"], "definition": "The energy of the slab with one adsorbate, less those of the relaxed clean slab and the free adsorbate, so that a negative one means binding. It has no zero-point, thermal or spin–orbit term.", "method": "Plane-wave PAW DFT, with a dipole correction and Gaussian smearing of 0.2 eV, extrapolated to none. r²SCAN+rVV10 relaxed the slabs at a cutoff of 570 eV with a shifted 2×2 mesh, and their energies are single points with a shifted 3×3 mesh. rev-vdW-DF2 and vdW-DF2 each relaxed the lowest structure and its references again, with no search of its own (so a looser form may be lower in it) and with the slab scaled to its own lattice, at 510 eV (570 for vdW-DF2). The free adsorbate is in a box, at Γ with 0.01 eV of smearing. The DFT code's cutoffs are the middle of a smooth edge, and its single points have its search for lower electronic states. Its runs with the adsorbate are spin-polarised, with a free moment.", "slab": "The slab was cut from the bulk crystal, with 7 atomic layers, of which 4 are Ti. The lowest 3 are held at the bulk's places. A held layer of O covers its back. Its cell has 48 Ti, 36 N and 24 O, and one adsorbate on one side, which is 1.08 per nm².", "search": "The learned potential PET-MAD with D3 and another learned potential proposed poses from 208 starts and 48 further moves. DFT took a few steps in 10 trials, and went on to relax 4. The search was for the whole molecule, and didn't look for its reactions, whose products may lie much lower. Starts were put in contact, so a barrier may lie between the gas and a structure here.", "known_errors": "This sort of face wasn't checked against measurements. On others r²SCAN+rVV10 mostly bound small adsorbates too strongly, with mean errors of 23% for atoms, radicals and CO on bare metals, 31% for other molecules there and 41% on bare conducting compounds. Against the RPA on its own structures, on Cu, Ru, Mo and TiN, r²SCAN+rVV10 bound molecules more strongly by 0.42 eV on average (44%, in 38 cases), and atoms and radicals by 0.45 eV (12%, in 17). rev-vdW-DF2 did so by 21% and 13%. In 70 random cases, two searches that were at least as thorough as this one differed by over 0.05 eV in five (by up to 1.2 eV, or about 50%), and in a sixth only one of them found a minimum with the molecule whole. So a lower structure is missed in a few per cent or more. In 25 cases, 1.3 to 2 times the area moved the energy by 0.02 eV on average (1%), and 0.19 at most. On ten metallic faces two more held layers moved CO's and O's energies by 0.06 eV on average (2%), and by 0.13 at most.", "notes": ["The full, ordered layer is an idealised ending."], "adsorption_energy_eV": {"r²SCAN+rVV10": -1.21, "rev-vdW-DF2": -0.83, "vdW-DF2": -1.72}, "in_r²SCAN+rVV10": {"geometry": {"about": "A bond here is a distance within 0.4 Å of the sum of two covalent radii, or 0.3 Å with H.", "binding": "1 of its O is bonded to 1 Ti of the surface. Within the slab 3 Ti–N bonds opened.", "bonds_to_the_surface": {"adsorbate O (which had bonds to 1 Mo) to surface Ti (which had 3 N and 3 O among its neighbours)": {"ang": [1.83], "bond_index_ICOBI": [0.91]}}, "height_of_its_lowest_O_over_the_outermost_O_ang": 2.51, "its_most_changed_bonds_free_and_adsorbed_ang": {"Mo–O": [[1.675, 1.871], [1.675, 1.665]], "Mo–Cl": [[2.249, 2.26], [2.249, 2.26]]}, "largest_move_in_the_slab_but_for_H_ang": {"Ti": 1.65}, "shortest_distance_to_its_periodic_images_ang": 7.53}, "parts_of_the_energy_eV": {"straining_the_slab": 1.61, "straining_the_adsorbate": 0.95, "joining_the_two_in_those_shapes": -3.77}, "rVV10's_term_within_the_whole_eV": -0.22, "bader_charges_e": {"net_on_the_adsorbate's_atoms": -0.55, "at_its_closest_bonds_before_and_after": {"adsorbate O (which had bonds to 1 Mo)": [-0.75, -1.09], "surface Ti (which had 3 N and 3 O among its neighbours)": [2.09, 2.25]}}, "dipole_of_the_free_adsorbate_debye": 1.22, "work_function_clean_and_covered_eV": [5.64, 5.68], "d_band_centre_of_the_clean_site_from_the_fermi_level_eV": {"Ti": 0.69}, "moments_muB": {"free_adsorbate": 0.0, "clean_slab": 0.0, "slab_with_the_adsorbate": 0.99, "of_which_on_the_adsorbate_by_hirshfeld": 0.93}, "vibrations": {"about": "Harmonic and unscaled. The slab is fixed but for atoms bonded to the adsorbate (unless 6.5 or more times as heavy as their partner), so some modes are partly the slab's. The zero-point change is with all of it fixed. The adsorbed list has only modes with over 12% of their kinetic energy on the adsorbate. Modes against the surface are rough, and those under 100 cm⁻¹ aren't listed.", "free_per_cm": [1036, 1007, 458, 440, 344, 240, 207, 177, 117], "adsorbed_per_cm": [1033, 704, 547, 420, 409, 398, 267, 212, 197, 138, 118, 102], "change_of_zero_point_energy_on_adsorption_eV": 0.0}, "other_relaxed_structures": [{"binding": "1 of its O is bonded to 1 Ti of the surface. Within the slab 3 Ti–N bonds opened.", "closest_bonds": ["adsorbate O (which had bonds to 1 Mo) to surface Ti (which had 3 N and 3 O among its neighbours), 1.86 Å"], "spin": "Unlike the main structure, this one was calculated without spin, and wasn't tested for a magnetic state."}, {"binding": "1 of its O is bonded to 1 Ti of the surface; its Mo is bonded to 1 O of the surface. Within the slab 3 Ti–N bonds opened.", "closest_bonds": ["adsorbate O (which had bonds to 1 Mo) to surface Ti (which had 3 N and 3 O among its neighbours), 1.81 Å", "adsorbate Mo (which had bonds to 2 Cl and 2 O) to surface O (which had bonds to 3 Ti), 2.46 Å"], "spin": "Unlike the main structure, this one was calculated without spin, and wasn't tested for a magnetic state.", "energy_from_the_same_zero_eV": -0.71}, {"binding": "No atom of it is within bonding distance of the surface, and it has no ordinary hydrogen bond.", "spin": "Unlike the main structure, this one was calculated without spin, and wasn't tested for a magnetic state.", "energy_from_the_same_zero_eV": -0.47}], "structure": {"about": "In Å, from the slab's nearest atom, with z along the outward normal.", "cell_ang": [[10.347, 0.0, 0.0], [-5.174, 8.961, 0.0], [0.0, 0.0, 30.0]], "adsorbate": ["Mo 1.64 -0.01 2.96", "O 1.41 -0.01 4.61", "O 0.16 0.00 1.82", "Cl 2.97 -1.76 2.41", "Cl 2.99 1.71 2.42"], "nearest_atoms_of_the_slab": ["Ti 0.00 0.00 0.00", "O 1.73 0.00 -0.61", "O -0.87 -1.51 -0.59", "O -0.87 1.51 -0.59", "O 4.32 1.50 -0.74", "O 4.32 -1.50 -0.74", "O 1.72 -2.99 -0.72", "O 1.72 2.99 -0.72", "Ti 2.54 -1.48 -1.73", "Ti 2.54 1.49 -1.74", "N 0.89 1.54 -2.94", "N -1.78 0.00 -2.94", "N 0.89 -1.54 -2.94"]}}, "as_the_other_functionals_relaxed_it": {"rev-vdW-DF2": {"lattice_longer_by_percent": 0.1, "bond_from_its_O_to_Ti_ang": 1.87}, "vdW-DF2": {"lattice_longer_by_percent": 2.5, "bond_from_its_O_to_Ti_ang": 1.88}}, "orbital_levels_from_the_vacuum_eV": {"about": "An empty level within 1.2 eV of the vacuum is left out.", "r²SCAN+rVV10": {"free_adsorbate": {"highest_filled": -8.68, "lowest_empty": -4.51}}}, "runs_below": "They are those on the slab with its adsorbate, and any that ran out of memory. The references' had like inputs, and are left out with their warnings. The first steps were stopped after six on purpose, which the DFT code can call a failure.", "run_times": ["relaxations with a learned potential, and not DFT (113 atoms): 17 s on one shared H100.", "search for poses with the learned potential PET-MAD-S 1.6.0 and D3 (113 atoms): 646 s on 16 vCPUs (Intel Xeon).", "r²SCAN+rVV10 first steps from several poses in the DFT code, 3 runs (113 atoms): 449 to 922 s each on 8 vCPUs (AMD EPYC).", "r²SCAN+rVV10 relaxation, 4 runs (113 atoms): 121 to 1,103 s each on 8 vCPUs (AMD EPYC, Intel Xeon).", "r²SCAN+rVV10 forces at displaced structures, for vibrations, in the DFT code (113 atoms): 3,020 s on 8 vCPUs (AMD EPYC).", "r²SCAN+rVV10 single point, 2 runs (113 atoms): 1,305 to 2,141 s each on 16 vCPUs (AMD EPYC, Intel Xeon).", "r²SCAN+rVV10 single point, 3 runs (113 atoms): 604 to 793 s each on 8 vCPUs (AMD EPYC).", "run in the DFT code that needed more memory, 3 runs: 289 to 1,446 s each on 8 vCPUs (AMD EPYC).", "rev-vdW-DF2 relaxation (113 atoms): 583 s on 8 vCPUs (AMD EPYC).", "rev-vdW-DF2 single point (113 atoms): 473 s on 16 vCPUs (AMD EPYC).", "vdW-DF2 relaxation (113 atoms): 505 s on 16 vCPUs (AMD EPYC).", "vdW-DF2 single point (113 atoms): 726 s on 16 vCPUs (AMD EPYC).", "r²SCAN+rVV10 forces at displaced structures, for vibrations, in the DFT code (113 atoms): 2,895 s on 16 vCPUs (AMD EPYC)."]}